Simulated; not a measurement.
{"material": "LaPd5", "space_group": "P6/mmm (191)", "method": "Plane-wave PAW DFT in our DFT code, on a perfect, fully ordered crystal, which may really be disordered, or stable only at another pressure or temperature. The main method, r²SCAN, relaxed it at 0 K within its space group, and searched its primitive cell for a lower electronic or magnetic state. Its Fermi surface is in r²SCAN, PBEsol, LAK (the meta-GGA of Lebeda, Aschebrock and Kümmel), HSE06 and r²SCAN with spin–orbit coupling, all from that structure and any moments, with no further search. Spin–orbit coupling is left out unless it's named. The interpolated bands were cut into sheets at a row of energies, for a thermal mean at 295 K, and Chambers's formula was summed over the electrons' semiclassical orbits on them, without magnetic breakdown. Except in any section on phonons, the scattering isn't calculated. Every state is assumed to have either the same mean free path λ or the same relaxation time, whose size then cancels from the weak-field Hall coefficient. In r²SCAN, PBEsol, LAK, HSE06 and r²SCAN with spin–orbit coupling the sheets are the program's coarser ones, since the run with the usual ones failed. The Hall tensors for assumed scattering in r²SCAN, PBEsol, LAK, HSE06 and r²SCAN with spin–orbit coupling, at 295 K, and any bands' parts of them, come instead from further runs, in which our own code summed the weak-field limit of Chambers's formula over the sheets' triangles, with no orbits. Those sheets were cut at the usual accuracy, though in r²SCAN, LAK, HSE06 and r²SCAN with spin–orbit coupling without the program's optional refinement.", "definitions": "The Hall tensor R is that of E = (R B) × J, and is negative for electrons. Its mean is a third of its trace. The Hall density is 1/|eR|, from that mean, and counts the carriers only for a single round pocket. ρλ is the resistivity times an equal path, and its mean is that of the mean conductivity. The Hall mobility is the size of the mean R over the mean resistivity, so in an anisotropic metal it mixes directions. It's left out where the anisotropy is extreme, or puts it above the mobility for every choice of axes. The ballistic conductance is per area of the named plane. x lies along a, y in the plane of a and b, and z at right angles to both.", "tests": "Our tests, as shares of a Hall tensor's largest component (or of 0.5e-10 m³/C, if that is more), for assumed scattering: in the main method, finer meshes and sheets moved about 4,000 metals' tensors at 0 K by a median 0.3%, about one in 100 by over 10%, and the worst by 56%. Our own sum over the triangles stands in for the orbits where the usual sheets failed, where ρλ differs over tenfold between directions, or where the tensors at 0 and 295 K lie very far apart. In PBEsol, VASP with BoltzTraP2 repeated 131 cells of up to 8 atoms within a median 2.5% for equal paths and 5% for equal times, though a tenth were over about 20% off, and the worst 73%. The finer settings moved the mean transverse magnetoresistance at 100 T nm by a median 0.3% of itself and up to 20%, where it's over 0.001%. HSE06's k-mesh is twice as coarse as the others', and neither it nor the phonons' meshes were tested.", "lab_check": "Our Hall coefficients missed their lab check, which was fixed beforehand for equal paths. In 15 nonmagnetic compounds at room temperature, two of them silicides and none an aluminide, the main method's differed from the measured ones by a median 59%, with one sign wrong, and 5 of 14 elements' signs were wrong too. For equal times the compounds' differed by 57%, with no sign wrong. With the phonons' own scattering they differed by 39%, with no sign wrong, in the 14 that gave a value. Most of the measurements are of films or were read off figures, and three doubtful ones were left out. Other studies of three of our worst misses, which we looked for only afterwards, differ from those used by up to tenfold and lie nearer to ours, so these figures may overstate our errors up to twofold.", "series": ["The La–Pd system: Hall coefficients", "Crystals in P6/mmm with 2+3 Pd and 1 X in the primitive cell: Hall coefficients", "Crystals in P6/mmm with 1 La and 2+3 X in the primitive cell: Hall coefficients"], "doubts": ["Some of these results are doubtful; see the notes after them."], "with_the_phonons'_scattering": "Its phonons weren't calculated, so its stability is unchecked too.", "Hall_coefficient_at_295_K_for_assumed_scattering_1e-10_m3_C": {"r²SCAN": {"equal_mean_free_paths": {"field along a": 2.35, "field along c": 3.33, "mean": 2.68}, "equal_relaxation_times": {"field along a": 1.22, "field along c": 1.69, "mean": 1.38}}, "PBEsol": {"equal_mean_free_paths": {"field along a": 1.68, "field along c": 2.49, "mean": 1.95}, "equal_relaxation_times": {"field along a": 1.22, "field along c": 0.941, "mean": 1.13}}, "LAK": {"equal_mean_free_paths": {"field along a": 1.58, "field along c": 2.94, "mean": 2.03}, "equal_relaxation_times": {"field along a": -0.137, "field along c": 1.38, "mean": 0.368}}, "HSE06": {"equal_mean_free_paths": {"field along a": 1.15, "field along c": 2.27, "mean": 1.52}, "equal_relaxation_times": {"field along a": -1.01, "field along c": 0.924, "mean": -0.369}}, "r²SCAN with spin–orbit coupling": {"equal_mean_free_paths": {"field along a": 2.28, "field along c": 3.25, "mean": 2.6}, "equal_relaxation_times": {"field along a": 0.929, "field along c": 2.13, "mean": 1.33}}}, "its_mean_for_equal_paths": {"sign": "All 5 methods with a value have it positive, though they share that assumption.", "range_across_methods_1e-10_m3_C": 1.16, "as_percent_of_their_mean_size": 54.0, "equal_times_give_the_opposite_sign_in": ["HSE06"]}, "from_that_mean": {"r²SCAN": {"sign": "as of holes", "Hall_density_1e22_per_cm3": 2.33, "Hall_density_per_atom": 0.43, "Hall_mobility_for_each_nm_of_path_cm2_V_s": 2.25}, "PBEsol": {"sign": "as of holes", "Hall_density_1e22_per_cm3": 3.2, "Hall_density_per_atom": 0.589, "Hall_mobility_for_each_nm_of_path_cm2_V_s": 1.67}, "LAK": {"sign": "as of holes", "Hall_density_1e22_per_cm3": 3.07, "Hall_density_per_atom": 0.566, "Hall_mobility_for_each_nm_of_path_cm2_V_s": 1.69}, "r²SCAN with spin–orbit coupling": {"sign": "as of holes", "Hall_density_1e22_per_cm3": 2.4, "Hall_density_per_atom": 0.443, "Hall_mobility_for_each_nm_of_path_cm2_V_s": 2.14}}, "by_band_in_r²SCAN_for_equal_paths": {"about": "The bands near the Fermi level, upwards in energy, but for those with next to no part. Two that a screw axis sticks together on a face of the zone count as one.", "bands": [{"percent_of_the_conductivity": 0.4, "part_of_the_mean_Hall_coefficient_1e-10_m3_C": 0.114}, {"percent_of_the_conductivity": 3.7, "part_of_the_mean_Hall_coefficient_1e-10_m3_C": 0.478}, {"percent_of_the_conductivity": 27.8, "part_of_the_mean_Hall_coefficient_1e-10_m3_C": 2.71}, {"percent_of_the_conductivity": 66.0, "part_of_the_mean_Hall_coefficient_1e-10_m3_C": -0.076}, {"percent_of_the_conductivity": 2.2, "part_of_the_mean_Hall_coefficient_1e-10_m3_C": -0.554}]}, "magnetoresistance": {"about": "The rise of the resistivity in a field, in % and to no finer than 0.001, for equal paths. It depends only on the field times the path. A mean is over fields and currents along x, y and z. These values have no lab check.", "transverse_mean": {"r²SCAN": {"100 T nm": 3.0, "1000 T nm": 61.0}, "PBEsol": {"100 T nm": 3.9, "1000 T nm": 68.0}, "LAK": {"100 T nm": 2.5, "1000 T nm": 52.0}, "HSE06": {"100 T nm": 2.5, "1000 T nm": 49.0}, "r²SCAN with spin–orbit coupling": {"100 T nm": 2.7, "1000 T nm": 58.0}}, "longitudinal_mean": {"r²SCAN": {"100 T nm": 1.6, "1000 T nm": 26.0}, "PBEsol": {"100 T nm": 1.9, "1000 T nm": 25.0}, "LAK": {"100 T nm": 1.5, "1000 T nm": 25.0}, "HSE06": {"100 T nm": 1.5, "1000 T nm": 22.0}, "r²SCAN with spin–orbit coupling": {"100 T nm": 1.5, "1000 T nm": 25.0}}, "in_r²SCAN_at_100_T_nm": {"field along x": {"current along x": 2.0, "current along y": 3.5, "current along z": 2.3}, "field along y": {"current along x": 3.6, "current along y": 2.0, "current along z": 2.3}, "field along z": {"current along x": 3.0, "current along y": 3.0, "current along z": 0.82}}}, "Fermi_surface": {"r²SCAN": {"rho_lambda_1e-16_ohm_m2": {"along a": 15.2, "along c": 8.25, "mean": 11.9}, "mean_speed_1e5_m_s": 3.87, "ballistic_conductance_1e15_S_m2": {"(0001)": 0.736, "(10-10)": 0.492, "(11-20)": 0.504, "(10-11)": 0.7}}, "PBEsol": {"rho_lambda_1e-16_ohm_m2": {"along a": 15.0, "along c": 8.12, "mean": 11.7}, "mean_speed_1e5_m_s": 3.66, "ballistic_conductance_1e15_S_m2": {"(0001)": 0.753, "(10-10)": 0.497, "(11-20)": 0.512, "(10-11)": 0.71}}, "LAK": {"rho_lambda_1e-16_ohm_m2": {"along a": 14.7, "along c": 8.83, "mean": 12.0}, "mean_speed_1e5_m_s": 4.11, "ballistic_conductance_1e15_S_m2": {"(0001)": 0.694, "(10-10)": 0.509, "(11-20)": 0.519, "(10-11)": 0.682}}, "HSE06": {"rho_lambda_1e-16_ohm_m2": {"along a": 14.4, "along c": 10.1, "mean": 12.6}, "mean_speed_1e5_m_s": 5.12, "ballistic_conductance_1e15_S_m2": {"(0001)": 0.622, "(10-10)": 0.514, "(11-20)": 0.523, "(10-11)": 0.638}}, "r²SCAN with spin–orbit coupling": {"rho_lambda_1e-16_ohm_m2": {"along a": 15.6, "along c": 8.42, "mean": 12.2}, "mean_speed_1e5_m_s": 3.7, "ballistic_conductance_1e15_S_m2": {"(0001)": 0.725, "(10-10)": 0.482, "(11-20)": 0.491, "(10-11)": 0.683}}}, "at_0_K": {"Hall_coefficient_1e-10_m3_C": {"r²SCAN": {"equal_mean_free_paths": {"field along a": 2.18, "field along c": 3.4, "mean": 2.58}, "equal_relaxation_times": {"field along a": 1.25, "field along c": 1.66, "mean": 1.39}}}, "largest_change_of_a_component_with_finer_meshes_and_sheets_in_r²SCAN": {"equal_mean_free_paths": {"1e-10_m3_C": 0.008, "percent_of_the_largest_component": 0.2}, "equal_relaxation_times": {"1e-10_m3_C": 0.012, "percent_of_the_largest_component": 0.7}}}, "copper_calculated_likewise": {"Hall_coefficient_at_295_K_1e-10_m3_C": {"with_the_phonons'_scattering": {"r²SCAN": -0.399, "PBEsol": -0.389, "RPBE": -0.477}, "equal_mean_free_paths": {"r²SCAN": -0.357, "PBEsol": -0.358, "LAK": -0.35, "HSE06": -0.375}, "equal_relaxation_times": {"r²SCAN": -0.452, "PBEsol": -0.453, "LAK": -0.444, "HSE06": -0.472}}, "transverse_magnetoresistance_at_100_T_nm_percent": {"r²SCAN": 0.027, "PBEsol": 0.027, "LAK": 0.027, "HSE06": 0.028}}, "structure_in_r²SCAN": {"conventional_cell": {"lengths_A": [5.3467, 5.3467, 4.4671], "angles_deg": [90.0, 90.0, 120.0]}, "primitive_vectors_A": [[5.3467, 0.0, 0.0], [-2.6734, 4.6304, 0.0], [0.0, 0.0, 4.4671]], "fractional_sites": [["La", 0.0, 0.0, 0.0], ["Pd", 0.3333, 0.6667, 0.0], ["Pd", 0.6667, 0.3333, 0.0], ["Pd", 0.5, 0.0, 0.5], ["Pd", 0.0, 0.5, 0.5], ["Pd", 0.5, 0.5, 0.5]]}, "notes_on_the_results": {"doubts": ["In HSE06 the program warned of a possible lower state, with a gap or unpaired spins, though true metals can get that warning too. None was searched for."]}, "run_times": ["r²SCAN relaxation of the crystal, with a search for lower electronic states, in our DFT code (6 atoms): 44 s on 32 vCPUs (AMD EPYC).", "r²SCAN Fermi sheets at 295 K, with their orbits in a magnetic field, in our DFT code, in which at least one calculation stopped for want of memory: 28 s on 16 vCPUs (AMD EPYC).", "r²SCAN Fermi sheets at 295 K, with their orbits in a magnetic field, in our DFT code (6 atoms): 159 s on 16 vCPUs (AMD EPYC).", "r²SCAN Fermi sheets at 0 K, with their orbits in a magnetic field, in our DFT code, 2 runs (6 atoms): 25 to 129 s each on 16 vCPUs (AMD EPYC, Intel Xeon).", "PBEsol Fermi sheets at 295 K, with their orbits in a magnetic field, in our DFT code, in which at least one calculation stopped for want of memory: 55 s on 16 vCPUs (Intel Xeon).", "PBEsol Fermi sheets at 295 K, with their orbits in a magnetic field, in our DFT code (6 atoms): 149 s on 16 vCPUs (Intel Xeon).", "LAK Fermi sheets at 295 K, with their orbits in a magnetic field, in our DFT code, in which at least one calculation stopped for want of memory: 95 s on 16 vCPUs (Intel Xeon).", "LAK Fermi sheets at 295 K, with their orbits in a magnetic field, in our DFT code (6 atoms): 95 s on 16 vCPUs (Intel Xeon).", "HSE06 Fermi sheets at 295 K, with their orbits in a magnetic field, in our DFT code, in which at least one calculation stopped for want of memory: 135 s on 16 vCPUs (Intel Xeon).", "HSE06 Fermi sheets at 295 K, with their orbits in a magnetic field, in our DFT code (6 atoms): 144 s on 16 vCPUs (AMD EPYC 9755).", "r²SCAN with spin–orbit coupling Fermi sheets at 295 K, with their orbits in a magnetic field, in our DFT code, in which at least one calculation stopped for want of memory: 137 s on 16 vCPUs (AMD EPYC).", "r²SCAN with spin–orbit coupling Fermi sheets at 295 K, with their orbits in a magnetic field, in our DFT code (6 atoms): 61 s on 16 vCPUs (AMD EPYC 9R45).", "r²SCAN Fermi sheets at 295 K, for the sum over their triangles, in our DFT code (6 atoms): 116 s on 16 vCPUs (Intel Xeon).", "PBEsol Fermi sheets at 295 K, for the sum over their triangles, in our DFT code, 2 runs (6 atoms): 36 to 480 s each on 16 vCPUs (AMD EPYC).", "LAK Fermi sheets at 295 K, for the sum over their triangles, in our DFT code (6 atoms): 46 s on 16 vCPUs (AMD EPYC).", "HSE06 Fermi sheets at 295 K, for the sum over their triangles, in our DFT code (6 atoms): 59 s on 16 vCPUs (AMD EPYC).", "r²SCAN with spin–orbit coupling Fermi sheets at 295 K, for the sum over their triangles, in our DFT code, in which at least one calculation stopped for want of memory: 101 s on 16 vCPUs (AMD EPYC).", "r²SCAN with spin–orbit coupling Fermi sheets at 295 K, for the sum over their triangles, in our DFT code (6 atoms): 110 s on 32 vCPUs (AMD EPYC)."]}